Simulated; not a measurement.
{"fragment": "CH3N(C)CH2CNCH", "formula": "C5H6N2", "face": "Co(0001)", "about": "Part of a network of reactions for the thermal atomic layer deposition of Co on itself. The slab was cut from the crystal at rev-vdW-DF2's lattice (a = 2.478, c = 4.003 Å), and is 6.0 Å thick, with its lowest 50% of atoms held. It's a magnet in rev-vdW-DF2, with up to 1.7 μB on an atom, and the learned potentials that proposed its structures take no spin. In rev-vdW-DF2's tests of this slab with Cl, CO and an adatom, a finer k-mesh than the energies' moved an energy of adsorption by up to 0.02 eV (1.2%), a wider cell (where the site was the same) by 0.01 eV (0.7%), and more held layers by 0.02 eV (0.9%), where the percentages are of those energies' mean size. r²SCAN+rVV10 makes the clean slab a stronger magnet than rev-vdW-DF2 does (1.80 μB an atom against 1.67), and can stand apart on it: counted from CH₄ and H₂, it puts a C atom 0.67 eV higher, against at most 0.13 on the pure metals without spin.", "method": "Plane-wave PAW DFT. rev-vdW-DF2 made the structures and vibrations, from starts that learned potentials proposed, and r²SCAN+rVV10, optB88-vdW and RPBE are single points on those structures. optB88-vdW is close kin to rev-vdW-DF2, so their agreement shows little, and RPBE has no dispersion, so it binds large fragments too weakly. A star marks what is adsorbed. Each fragment is alone in its cell on a clean face, where a film that grows is crowded and rough. Energies are electronic, with no zero-point energy unless they say so. The slab is Co64, with its lowest 32 atoms held, in a cell of 0.85 nm² by 22.5 Å, with a dipole correction. Its k-mesh is 2×2 shifted for structures and 3×3 shifted for energies, which are extrapolated from a Gaussian smearing of 0.2 eV. Each energy had a search for lower electronic states. rev-vdW-DF2's also tested for a magnet, and the other methods have spin only where it found one. Free molecules and solids were relaxed in rev-vdW-DF2 too, in cells and meshes of their own, and each method has one cutoff for them and the slab. Atoms count as bonded within 1.22 times the sum of their covalent radii plus 0.1 Å, and hollows of different stacking aren't told apart. Wavenumbers are with the slab held still, so by the reduced mass the stretch of a bond to one of its atoms is too low, by up to about half where that atom is much the lighter.", "search": "The learned potential PET-MAD relaxed 112 starts, which were made by docking it at random sites. It then tried 96 changes to the lowest. Another learned potential relaxed 144 more starts. DFT relaxed 5 of the proposed structures.", "known_errors": ["Against 9 binding energies of H, O and small molecules on Ru, Rh and Ir, derived from measurements, the mean absolute error was 0.33 eV (29% of the mean size) in rev-vdW-DF2, 0.49 (43%) in r²SCAN+rVV10, 0.33 (29%) in optB88-vdW and 0.29 (25%) in RPBE. In rev-vdW-DF2, all of them were too strong. RPBE's error is mostly that of NH₃ and two alkanes, which it binds too weakly or not at all. In rev-vdW-DF2, 7 differences between them of over 0.2 eV (0.61 on average) were 25% off, and 100% had the right sign. So rev-vdW-DF2 missed our pass mark (0.2 eV and 25%, with differences under 50% off and 85% right in sign). Trends between faces are barely tested. No measured case had a halogen, a precursor or a large ligand, or was on Mo or a compound.", "A random 75 early fragments were searched again, about three times as hard and from another seed. In rev-vdW-DF2 that found a state over 0.1 eV lower (3% of a mean formation energy) in 6 of them, by at most 0.8 eV. The larger ones among them had had about 50 to 65 starts on PET-MAD, where later ones have 112."], "first_starts_that_became_something_else_on_PET-MAD": {"CH2CNCH* + CH3NC*": 5, "cyclo[C(NCH)CH2N(CH3)C]*": 4, "cyclo[CCH2N(CH3)CCHN]*": 2, "CH3N(C)CH2CNC* + H*": 2, "others": 1}, "formation_energy_eV": {"reaction": "5 CH4(g) + 2 NH3(g) → CH3N(C)CH2CNCH* + 10 H2(g)", "rev-vdW-DF2": 6.38, "r²SCAN+rVV10": 7.69, "optB88-vdW": 6.46, "RPBE": 9.1, "range": "2.72 eV, 37% of their mean size (1.31 eV without RPBE)", "signs": "agree"}, "in_rev-vdW-DF2": {"bonded": "C to 3 Co (×2); C to 2 Co; N to 1 Co", "bonds_to_the_slab_Å": {"C1–Co(s)": [1.83, 1.85, 1.96], "C10–Co(s)": [1.89, 2.19], "N11–Co(s)": [2.2], "C12–Co(s)": [1.94, 1.95, 2.08]}, "own_bonds_Å": {"C1–N2": 1.35, "N2–C3": 1.45, "N2–C7": 1.46, "C7–C10": 1.52, "C10–N11": 1.35, "N11–C12": 1.37, "C12–H13": 1.14}, "bader_charge_e": -1.04, "bader_charges_e": {"C1": 0.03, "N2": -1.11, "C3": 0.35, "C7": 0.33, "C10": 0.24, "N11": -1.07, "C12": -0.0}, "work_function_eV": {"clean": 5.21, "with_it": 4.09}, "d_band_centre_of_the_bonded_atoms_when_clean_eV": -1.39, "moment_of_the_cell_μB": {"clean": 106.89, "with_it": 102.95}, "largest_move_of_a_slab_atom_Å": 0.17, "wavenumbers_cm-1": "71 94 107 143 201 205 251 280 322 340 386 401 445 492 576 651 672 892 905 997 1071 1085 1130 1137 1149 1193 1236 1295 1369 1397 1422 1423 1479 2537 2866 2921 2943 2977 3033", "poses_and_their_eV_above_it_on_the_structures_mesh": [["C to 3 Co (×2); C to 2 Co; N to 1 Co", 0.0], ["C to 3 Co (×2); C to 2 Co; N to 1 Co", 0.03], ["C to 3 Co (×2); C to 2 Co; N to 1 Co", 0.11], ["C to 3 Co; C to 2 Co (×2); N to 1 Co", 0.21], ["C to 3 Co; C to 2 Co (×2); N to 2 Co", 0.21]], "structure_Å": "C1 0.00 0.00 1.24; N2 -0.28 0.44 2.48; C3 0.68 1.03 3.40; H4 0.66 0.49 4.36; H5 1.68 0.96 2.95; H6 0.43 2.09 3.58; C7 -1.70 0.35 2.83; H8 -1.82 -0.12 3.82; H9 -2.14 1.37 2.88; C10 -2.33 -0.52 1.75; N11 -3.37 -1.26 2.18; C12 -3.79 -2.28 1.38; H13 -4.63 -2.88 1.87; Co(s) -1.33 -0.71 0.16; Co(s) -0.07 1.50 -0.02; Co(s) 1.21 -0.69 0.05; Co(s) -3.81 -0.62 0.13; Co(s) -5.07 -2.83 0.02; Co(s) -2.54 -2.89 0.03"}, "doubts": ["Some of these results are doubtful; see the notes after them."], "notes_on_the_results": {"doubts": ["It changes the cell's moment by -3.9 μB in rev-vdW-DF2, but by -1.9 in r²SCAN+rVV10, so their magnetic states may differ."]}, "run_times": ["a search for a fragment's poses with the learned potential PET-MAD (77 atoms): 701 s on 16 vCPUs (AMD EPYC).", "relaxations with a learned potential, and not DFT (77 atoms): 25 s on one shared H100.", "rev-vdW-DF2 relaxation of a slab, 6 runs (64 to 77 atoms): 82 to 789 s each on 16 vCPUs (AMD EPYC, Intel Xeon).", "rev-vdW-DF2 single point on a slab, with a search for lower electronic states, 3 runs (64 to 77 atoms): 138 to 308 s each on 16 vCPUs (Intel Xeon).", "r²SCAN+rVV10 single point on a slab, with a search for lower electronic states, 2 runs (64 to 77 atoms): 241 to 283 s each on 16 vCPUs (AMD EPYC).", "optB88-vdW single point on a slab, with a search for lower electronic states, 2 runs (64 to 77 atoms): 179 to 277 s each on 16 vCPUs (AMD EPYC, Intel Xeon).", "RPBE single point on a slab, with a search for lower electronic states, 2 runs (64 to 77 atoms): 124 to 157 s each on 16 vCPUs (AMD EPYC).", "rev-vdW-DF2 force constants of an adsorbate by finite differences in the DFT code, 3 runs (77 atoms): 452 to 886 s each on 16 vCPUs (AMD EPYC, Intel Xeon)."]}